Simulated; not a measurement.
{"formula": "MgWRu2", "space_group": "Fm-3m", "property": "surface energy and work function", "of": {"face": "(1 1 1)", "terminations": ["Mg, with Ru at 0.89 Å beneath it as cut", "Ru, with W at 0.89 Å beneath it as cut"]}, "method": {"name": "r²SCAN on a slab", "program": "dft", "known_error": "In our r²SCAN tests, work functions were 0.2 eV too low on average and up to 0.7 (37 faces of 16 crystals), and five elements' mean surface energies within 21% of measurement; compounds' are untested."}, "notes": ["The surface stress is rough: in our test on one face of a metal, it went from 0.8 to 1.9 N/m with the mesh and the thickness.", "The cut breaks 24.5 Mg–Ru (2.66 Å), 18.3 Mg–W (3.07 Å), 18.3 Ru–Ru (3.07 Å) and 12.2 W–Ru (2.66 Å) bonds per nm², for the two new faces together.", "The slab's two sides differ, so its energy and stress are their means, and any pair of numbers is in the order of the terminations.", "The slab is bare and stoichiometric. A learned potential (PET-OMat) chose its cut and starting positions, from which r²SCAN relaxed it, with its middle held. A reconstruction may have been missed, and no other thickness was tried.", "The values leave out spin–orbit coupling."], "structure": {"cell": {"a": 6.145}, "sites": [["Mg", "4a", 0, 0, 0], ["W", "4b", 0.5, 0.5, 0.5], ["Ru", "8c", 0.25, 0.25, 0.25]], "relaxed_in": "r²SCAN", "starting_structure": "a calculated one from the Materials Project", "slab": {"atoms": 16, "thickness_A": 14.2, "surface_cell": {"a": 4.35, "b": 4.35, "gamma": 120.0}}}, "values": {"mean_surface_energy_J_per_m2": 2.96, "work_function_eV": [3.66, 4.63], "mean_tensile_surface_stress_averaged_over_directions_N_per_m": 4.4, "outer_atoms_move_out_from_slab_middle_A": [{"Mg": 0.14}, {"Ru": -0.1}]}, "ground_state": {"method": "r²SCAN", "program": "dft", "energy_above_hull_meV_per_atom": 0, "magnetic_order": "none"}, "notes_on_the_results": {"notes": ["Another cut of this face gives 2.97 J/m²."]}, "run_times": {"this_property": ["The learned potential PET-OMat, first guess at the structure, which DFT may not use (4 atoms): 14 s on 4 vCPUs (AMD EPYC).", "The learned potential PET-OMat, screening and relaxations of candidate slabs, 3 runs (at most 112 atoms): from 22 s (1 face) to 50 s (8 faces) on 16 vCPUs, summing to 94 s.", "r²SCAN relaxation in a fixed cell (28 atoms, 54 k-points, cell with vacuum, 5 steps): 77 s on 4 vCPUs (Intel Xeon 6975P-C).", "r²SCAN single point, 3 runs: from 51 s (4 atoms, 3,510 k-points) to 86 s (28 atoms, 117 k-points, cell with vacuum) on 4 vCPUs, summing to 3.2 min.", "r²SCAN relaxation in a fixed cell, 4 runs (cell with vacuum, 5 steps): from 17 s (16 atoms, 81 k-points) to 54 s (40 atoms, 36 k-points) on 16 vCPUs (Intel Xeon), summing to 2.4 min.", "r²SCAN single point, 3 runs: from 52 s (4 atoms, 3,718 k-points) to 69 s (8 atoms, 1,782 k-points) on 4 vCPUs (Intel Xeon), summing to 3.0 min.", "r²SCAN single point, 4 runs: from 39 s (20 atoms, 169 k-points, cell with vacuum) to 2.5 min (40 atoms, 81 k-points, cell with vacuum) on 16 vCPUs (Intel Xeon), summing to 6.1 min.", "Together these used 3.2 vCPU-hours.", "These runs were for 5 cuts of its faces together."]}}